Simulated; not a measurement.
{"formula": "HfNbRh6", "space_group": "P4/mmm", "property": "relaxed structure and formation energy", "method": {"name": "r²SCAN", "program": "dft", "known_error": "On alloys and other crystals with few anions or none in our tests, it missed measured formation enthalpies by 0.05 eV per atom and volumes by 1.5% on average. Its competing phases and elements may have used any of our builds. Put on one zero, their energies agreed within 0.13 meV per atom in nine of ten, but about one magnetic run in fifty ended in another state."}, "notes": ["A learned potential took the relaxation's first steps, and DFT finished it. No distortion of lower symmetry was looked for, except any that an order of spins or orbitals brings, so the crystal may be unstable against one.", "The values with spin–orbit coupling rest on a further run, with no atom moved. All the others leave it out.", "The hull is built from a list of measured and predicted phases of these elements, in the same method. Most of those were relaxed by a learned potential and then loosely by DFT, which in a few left the potential's cell as it was.", "In our tests the cohesive energies of 22 transition metals missed by 0.4 eV per atom on average, and a compound carries its elements' errors in proportion.", "The states at the Fermi level are averaged over about 0.1 eV.", "A label such as Rh1 counts that element's sites, in the structure's order.", "The formation energy is relative to hcp Hf, bcc Nb and fcc Rh.", "Our list of phases has no other structure of this formula, so none was compared."], "structure": {"cell": {"a": 5.505, "c": 3.885}, "sites": [["Hf", "1a", 0, 0, 0], ["Nb", "1c", 0.5, 0.5, 0], ["Rh", "2f", 0, 0.5, 0], ["Rh", "4k", 0.2541, 0.2541, 0.5]], "relaxed_in": "r²SCAN", "before_relaxation": {"source": "a guess, made by putting other elements into another crystal's structure, and relaxing or resizing it with learned potentials", "space_group": "P4/mmm", "cell": {"a": 5.507, "c": 3.886}, "sites": [["Hf", "1a", 0, 0, 0], ["Nb", "1c", 0.5, 0.5, 0], ["Rh", "2f", 0, 0.5, 0], ["Rh", "4k", 0.2546, 0.2546, 0.5]]}}, "values": {"formation_energy_eV_per_atom": -0.688, "energy_above_hull_meV_per_atom": 0, "cohesive_energy_eV_per_atom": 6.37, "band_gap_eV": 0.0, "states_at_fermi_level_per_eV_per_atom": 0.55, "unenhanced_sommerfeld_coefficient_mJ_per_K2_per_mol_of_atoms": 1.31, "density_g_per_cm3": 12.54, "volume_Å3_per_atom": 14.72, "magnetic_order": "none", "formation_energy_with_spin_orbit_eV_per_atom": -0.688, "band_gap_with_spin_orbit_eV": 0.0, "states_at_fermi_level_with_spin_orbit_per_eV_per_atom": 0.56, "dimensions_of_bonding": 3, "is_polar": false, "nearest_neighbours_Å": {"Rh–Rh": 2.71, "Nb–Rh": 2.73, "Hf–Rh": 2.75}, "neighbours": {"Hf": "12 Rh (4 at 2.75 and 8 at 2.77 Å) [cuboctahedron]", "Nb": "12 Rh (8 at 2.73 and 4 at 2.75 Å) [cuboctahedron]", "Rh1": "8 Rh at 2.75 Å, 2 Hf at 2.75 Å and 2 Nb at 2.75 Å [cuboctahedron]", "Rh2": "8 Rh (2 at 2.71, 4 at 2.75 and 2 at 2.80 Å), 2 Nb at 2.73 Å and 2 Hf at 2.77 Å [cuboctahedron]"}, "shortest_distances_of_other_pairs_Å": {"Hf–Hf": 3.89, "Nb–Nb": 3.89, "Hf–Nb": 3.89}, "lowest_mixture_of_other_formulas": [{"formula": "HfRh3", "space_group": "Pm-3m", "share_of_atoms": 0.5, "formation_energy_eV_per_atom": -0.779, "structure_is_from": "the Materials Project"}, {"formula": "NbRh3", "space_group": "P6_3/mmc", "share_of_atoms": 0.5, "formation_energy_eV_per_atom": -0.582, "structure_is_from": "the Materials Project"}], "energy_above_that_mixture_meV_per_atom": -8}, "notes_on_the_results": {"notes": ["The relaxed crystal is itself among the listed phases, one built by analogy with a form of HfNbIr₆.", "No lower state came from starting with parallel spins."]}, "run_times": {"relaxation_and_ground_state": ["The learned potential PET-MAD, first guess at the structure, which DFT may not use (8 atoms): 10 s on 4 vCPUs (AMD EPYC).", "r²SCAN single point, 5 runs (8 atoms): from 10 s (300 k-points, light settings) to 20 s (784 k-points) on 4 vCPUs (AMD EPYC), summing to 73 s.", "r²SCAN relaxation (8 atoms, 300 k-points, 4 steps): 15 s on 4 vCPUs (AMD EPYC).", "r²SCAN relaxation (8 atoms, 784 k-points, 4 steps): 9 s on 16 vCPUs (AMD EPYC).", "r²SCAN single point with band energies (8 atoms, 350 k-points, bands at 194 k-points): 19 s on 4 vCPUs (AMD EPYC).", "r²SCAN single point with density of states (8 atoms, 250 k-points, 2,000-point k-mesh for the density of states): 18 s on 4 vCPUs (AMD EPYC).", "r²SCAN+SOC single point with density of states (8 atoms, 250 k-points, 2,000-point k-mesh for the density of states): 30 s on 16 vCPUs (AMD EPYC).", "Together these used 19 vCPU-minutes."]}}